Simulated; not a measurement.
{"formula": "NaCl", "space_group": "Fm-3m", "property": "the electronic permittivity and Born charges in a chosen functional, on the same structure", "method": {"name": "the electrons' response, starting from the crystal as relaxed in r²SCAN", "program": "our DFT code", "settings": {"functional": "hse06"}, "run_in": "HSE06", "as_run": ["Our DFT code calculated the response to a field by perturbation theory in HSE06, on the structure from r²SCAN."], "by_quantity": ["birefringence: HSE06, on the structure from r²SCAN, of the electrons alone, at long wavelengths; in size", "electronic permittivity: HSE06, on the structure from r²SCAN", "refractive index: HSE06, on the structure from r²SCAN, of the electrons alone, at long wavelengths"], "in_general": "Perturbation theory in the chosen functional, with no U, gives the electrons' response to a uniform field, with local fields and exchange and correlation. The structure and magnetic order stay the ground state's, so a difference between functionals is the electrons' alone. Against about 20 crystals' measurements, the mean permittivity in PBEsol was typically 10% high, in r²SCAN 4% high and in HSE06 2% off, more at narrow gaps. Our DFT code, or in a repeat VASP, gives the permittivity and the Born charges, and our own scripts impose the crystal's symmetry and the charges' sum rule, and take square roots for the indices."}, "notes": ["Our DFT code calculated the response to a field by perturbation theory in HSE06, on the structure from r²SCAN."], "structure": {"cell": {"a": 5.606}, "sites": [["Na", "4a", 0, 0, 0], ["Cl", "4b", 0.5, 0.5, 0.5]], "relaxed_in": "r²SCAN", "starting_structure": "a measured one from the Crystallography Open Database"}, "values": {"electronic_permittivity_in_HSE06": 2.4, "refractive_index_in_HSE06": 1.548, "birefringence_in_HSE06": 0}, "notes_on_the_results": {"notes": ["Electronic permittivity ε∞, with the ions held: 2.40. Well below the gap and above the vibrations, the mean gives a refractive index of 1.548.", "Born charges in e, as means over directions: Na +1.09, Cl −1.09."]}, "run_times": {"this_calculation": ["Our DFT code, HSE06 single point (2 atoms, 4×4×4 k-mesh): 1 s on 16 vCPUs (Intel Xeon).", "Our DFT code, HSE06 DFPT permittivity and Born charges with their ground state (2 atoms, 4×4×4 k-mesh, 4×4×4 k-mesh for the field's response in a reduced basis, 3×3×3 k-mesh for the exact exchange in that response): 11 s on 16 vCPUs (Intel Xeon).", "Together these used 3.2 vCPU-minutes."]}}